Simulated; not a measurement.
{"formula": "HfNb4Mn5", "space_group": "P4/mmm", "property": "orbital make-up of the electronic states", "method": {"name": "r²SCAN, with Löwdin's projections of the states", "program": "our DFT code", "known_error": "In our tests on 61 crystals, our DFT code and VASP agreed within 0.05 eV on a centre and 1 point on a share nine times in ten, but another choice of orbitals often changes a share by 10 to 60% of itself, and typically moves a centre by 0.1 eV, or by 0.3 for an early metal's d and 0.7 for a metal's p."}, "notes": ["Our DFT code projects the states on free atoms' orbitals, made orthogonal by Löwdin's method, and our own script averages over energy, so counts and shares are approximate.", "A shell's centre is the mean energy of the middle 80% of its filled states, over all its element's atoms, and its marks are the means around their 10% and 90% points. Its count includes its share of the bonds, so a formally empty shell has one too.", "Energies are from the Fermi level, and states are counted down to −12 eV, or −17 for Hf 5d and Nb 4d. A shell may have gaps between its marks, so its centre is a mean and needn't be a level. Weight in a distant band can pull a mark far out, and the centre too.", "Densities of states are of both spins, and are converged to about 5%, except beside narrow peaks and in dips. Those at the Fermi level are averaged over about 0.1 eV, so beside a steep edge they take in its tail.", "The rest of the states lies in shells that aren't named, such as most elements' outer s, or in no orbital, as between the atoms. Most metals' empty p shells aren't projected on, so their neighbours' counts and shares take in part of that weight.", "These states are calculated without spin–orbit coupling, which would split Hf 5d."], "structure": {"cell": {"a": 3.065, "c": 15.369}, "sites": [["Hf", "1a", 0, 0, 0], ["Nb", "2g", 0, 0, 0.2014], ["Nb", "2g", 0, 0, 0.4005], ["Mn", "1d", 0.5, 0.5, 0.5], ["Mn", "2h", 0.5, 0.5, 0.1077], ["Mn", "2h", 0.5, 0.5, 0.3033]], "relaxed_in": "r²SCAN", "starting_structure": "a calculated one from the Alexandria database"}, "values": {"filled_shells": {"Hf 5d": {"electrons_per_atom": 3.2, "centre_eV": -2.1, "lower_mark_eV": -3.9, "upper_mark_eV": -0.7}, "Nb 4d": {"electrons_per_atom": 4.3, "centre_eV": -2.55, "lower_mark_eV": -4.1, "upper_mark_eV": -1.0}, "Mn 3d": {"electrons_per_atom": 5.9, "centre_eV": -1.57, "lower_mark_eV": -3.2, "upper_mark_eV": -0.5}}, "states_at_the_fermi_level_per_eV_per_atom": 0.33, "mean_states_per_eV_per_atom_in_ranges_from_the_fermi_level": {"−1.5 to 0 eV": 1.5, "−0.3 to 0 eV": 0.72, "0 to 0.3 eV": 0.28, "0 to 1.5 eV": 0.85}, "shares_at_the_fermi_level_percent": {"Mn 3d": 54, "Nb 4d": 19, "Hf 5d": 5, "the rest": 23}, "states_at_the_fermi_level_per_eV_per_atom_of_its_element": {"Hf 5d": 0.16, "Nb 4d": 0.15, "Mn 3d": 0.35}}, "ground_state": {"method": "r²SCAN", "program": "our DFT code", "energy_above_hull_meV_per_atom": 94, "magnetic_order": "none"}, "notes_on_the_results": {"notes": ["Within 1.5 eV of the Fermi level the density of states, per eV and atom and averaged over about 0.1 eV, is highest (2.52) at +1.35 eV. Within 1.5 eV of the Fermi level it is lowest (0.26) at +0.25 eV."]}, "run_times": {"this_property": ["Our DFT code, r²SCAN single point with density of states (10 atoms, 432 k-points, 2,205-point k-mesh for the density of states): 20 s on 16 vCPUs (AMD EPYC)."]}}